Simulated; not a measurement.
{"material": "amorphous SiO₂/largely crystalline HfO₂ with an oxide layer of Zr, at 10.9×10¹⁴ cations/cm²", "family": "thinner and thicker dipole layers between amorphous silica and largely crystalline hafnia", "design": {"dopant": "Zr", "codopant": null, "share": 50, "cations": 12}, "added_cations_1e14_per_cm2": {"Zr": 10.88}, "method": "Learned potentials made this structure. NEP89 quenched the two films, and PET-MAD relaxed them, and then, with every mass set to 25 u, melted the middle of the stack at 5000 K, held it at 3200 K for 4.5 ps, cooled it to 1400 K in 9 ps and then to 100 K, and relaxed it. r²SCAN at 500 eV (PAW, Γ point, dipole correction) then relaxed it for up to 12 steps, towards 0.12 eV/Å. Atoms tagged 0 stayed where the potentials put them, and those tagged 2 moved as one body. The undoped stacks' and crystalline oxides' values were calculated beforehand in the DFT code, with the same PAW files. A threshold shift is the vacuum step of a blank, which is the same stack with a layer of HfO₂, less this stack's. The blank's layer has as many cations as this one. What HSE06 adds to the blank is taken from a blank with eight. No cell was tested for whether bonds still join the silica to the hafnia.", "check_against_measurements": "At this dose the method failed its check. With La, Al and Y, mean shifts from the blank were 0.37 V off, where predicting no shift gives 0.29, though the three came out in the measured order. From the stack with no layer, which wasn't the check's zero, they were 0.20 V off. The measured values were interpolated or scaled from other doses, and the other elements and quantities are unchecked at this one. No measured shift was compared for Zr.", "limits": "There is no silicon channel, gate metal or fixed charge, and the layer was put at the interface by hand. The potentials have no explicit long-range electrostatics. PET-MAD's energies favour large dipoles more than r²SCAN's do, so it probably exaggerates differences between layers. The slab's free faces can set its gap. The melt's height is fixed by an assumed volume for each oxide, which the added thickness mostly repeats.", "note": "This is one small glass. Its step scatters from glass to glass by 0.6 to 1.2 V, depending on the layer, so only the mean of many is a prediction. A state's shares are as the DFT code divides it among the atoms, and another division would give other shares.", "zero_of_the_shifts": "The blank only adds HfO₂ to HfO₂, which should shift nothing, yet its vacuum step lies 0.41 ± 0.05 V from that of the stack with no layer, for an unknown cause. So the zero of these shifts is unsure by about that much, and those from the blank were mostly more negative than the measured ones. This layer's mean shift is negative from the blank and positive from the stack with no layer, so the calculation doesn't show which way it moves a threshold.", "threshold_shift_of_all_cells_V": {"mean": -0.118, "standard_error": 0.066, "cells": 128, "mean_from_the_stack_with_no_layer": 0.292}, "r2SCAN": {"vacuum_step_hafnia_less_silica_eV": -1.185, "slab_gap_eV": 4.032, "highest_filled_state_shares": {"O": 0.95, "Si": 0.0, "Hf": 0.01, "Zr": 0.04}, "lowest_empty_state_shares": {"O": 0.34, "Si": 0.01, "Hf": 0.02, "Zr": 0.63}, "threshold_shift_V": 1.092, "largest_force_left_eV_per_angstrom": 0.67, "dopants": {"Zr": {"effective_coordination_number": 5.58, "oxygen_bond_angstrom": 2.112, "share_of_its_oxygens_on_Si": 0.06, "share_of_its_oxygens_on_Hf": 0.47}}, "Si_O_Si_bridges": 47, "oxygens_on_one_Si": 2, "O_O_bonds": 0}, "HSE06_on_that_structure": {"vacuum_step_hafnia_less_silica_eV": -1.274, "slab_gap_eV": 5.069}, "structure_from_the_learned_potentials": {"cell_angstrom": [10.5, 10.5, 31.0], "elements": "O O O O Si O O Si O O O Si O O Si O O Si O O O O O O O O O O Si O Si O Si O O Si O Si O O O O Si O Si O O Si O O Si Si Si O O Si O O O O O Si Si O Si Si O Si Si Si O O O O O O O O O O O Hf Hf O Hf Hf O O O O O O O O O O O O O Hf O Hf O Hf O O O Hf O O O O Hf O O O O O Hf O Hf O Hf Hf Hf Hf Hf Hf Hf Hf O O O Hf Hf O O Hf O O O Hf O Hf O O O O Zr O Zr Zr O O O Zr Zr Zr Zr Zr Zr Zr O O O O O O Zr O O O Zr O O O O O O O", "tags": "101111010100111100110011010010011000100010010101010101110000000101001001112111112221212111222121222222121211122211112212112111112122122222221112111111111111111111111111111111111111", "positions_angstrom": [[1.168, 1.878, 10.183], [8.316, 8.392, 5.662], [3.814, 5.99, 14.987], [0.861, 0.171, 12.198], [1.164, 1.731, 11.817], [8.629, 4.601, 12.695], [6.318, 6.711, 5.483], [4.146, 2.319, 11.823], [1.421, 1.264, 5.737], [6.51, 0.382, 10.765], [6.534, 1.057, 6.162], [5.37, 5.598, 6.175], [4.529, 9.313, 10.498], [4.43, 5.058, 9.683], [9.017, 7.617, 11.007], [10.49, 2.704, 12.359], [9.181, 1.003, 5.803], [1.27, 0.757, 9.034], [7.42, 0.263, 13.515], [7.907, 2.231, 11.874], [0.269, 9.429, 5.938], [5.67, 9.144, 5.97], [8.148, 7.188, 12.29], [3.23, 7.38, 9.386], [2.613, 5.385, 7.778], [6.505, 5.289, 11.375], [7.86, 4.992, 8.339], [8.038, 2.604, 7.52], [4.904, 5.26, 11.206], [3.978, 0.631, 5.938], [2.709, 4.539, 6.394], [9.304, 6.304, 10.125], [3.66, 8.0, 10.833], [3.137, 3.019, 6.691], [5.168, 0.045, 8.235], [8.206, 8.943, 8.562], [1.245, 9.81, 9.772], [0.126, 0.5, 6.321], [1.202, 4.577, 5.802], [2.591, 0.856, 8.107], [2.639, 2.075, 12.382], [9.595, 8.329, 7.984], [6.825, 8.054, 6.245], [4.357, 6.76, 11.665], [2.78, 1.459, 6.606], [4.25, 1.532, 10.362], [8.992, 4.563, 6.0], [7.462, 5.747, 12.625], [10.44, 6.802, 6.009], [5.364, 1.701, 12.705], [10.389, 5.257, 6.482], [1.074, 9.327, 11.315], [3.793, 6.082, 8.619], [10.366, 8.307, 11.524], [9.332, 3.727, 10.234], [6.822, 1.081, 12.242], [3.939, 5.173, 5.506], [8.042, 10.459, 7.997], [7.034, 8.044, 7.874], [0.086, 0.824, 7.933], [4.993, 6.322, 7.576], [9.786, 8.22, 6.368], [7.77, 4.099, 6.99], [8.212, 8.744, 10.146], [9.235, 4.966, 9.209], [5.126, 0.206, 9.898], [6.305, 4.276, 6.331], [5.329, 0.082, 6.612], [9.08, 3.32, 11.797], [7.97, 1.132, 6.885], [10.423, 5.112, 8.117], [2.396, 8.474, 11.729], [7.857, 7.311, 17.986], [7.316, 3.686, 21.212], [5.824, 7.082, 25.462], [0.131, 3.579, 18.221], [4.816, 7.096, 21.867], [4.757, 3.514, 21.884], [4.752, 10.449, 21.59], [5.033, 8.419, 19.699], [8.586, 1.83, 23.7], [1.866, 8.827, 25.089], [4.453, 0.079, 23.99], [3.203, 6.458, 18.098], [9.7, 3.58, 23.989], [6.082, 5.282, 21.427], [5.865, 5.325, 23.506], [2.767, 1.384, 16.108], [2.267, 10.439, 18.116], [9.988, 7.197, 21.745], [8.266, 7.076, 25.515], [3.014, 0.078, 25.513], [3.338, 5.329, 23.701], [9.859, 5.445, 19.834], [0.573, 7.08, 25.461], [2.026, 3.56, 21.629], [5.824, 3.578, 25.464], [0.616, 8.826, 23.504], [3.014, 3.578, 25.517], [1.866, 5.328, 25.089], [8.265, 0.078, 25.513], [7.118, 8.827, 25.09], [2.421, 8.721, 19.918], [1.867, 1.826, 25.089], [10.142, 9.056, 19.654], [0.615, 5.329, 23.503], [7.498, 1.733, 19.594], [0.954, 8.805, 21.413], [7.264, 0.197, 21.675], [3.337, 1.83, 23.7], [8.588, 8.828, 23.7], [8.586, 5.329, 23.699], [8.891, 7.276, 19.691], [4.776, 0.051, 18.245], [5.631, 0.354, 15.916], [7.567, 8.957, 19.941], [8.265, 3.58, 25.516], [5.864, 1.82, 23.507], [3.474, 6.975, 20.088], [0.614, 1.819, 23.505], [3.423, 3.595, 20.136], [2.013, 0.084, 21.552], [7.117, 1.826, 25.091], [6.109, 8.811, 21.39], [3.43, 0.006, 19.884], [0.723, 5.369, 21.456], [0.931, 1.819, 21.442], [8.998, 3.469, 19.735], [4.452, 3.579, 23.993], [6.176, 1.943, 21.313], [3.014, 7.078, 25.514], [5.865, 8.826, 23.506], [9.962, 10.498, 21.875], [9.703, 0.079, 23.988], [7.117, 5.328, 25.091], [3.337, 8.828, 23.7], [0.574, 3.58, 25.459], [4.452, 7.08, 23.99], [5.824, 0.079, 25.462], [0.573, 0.078, 25.461], [9.475, 9.415, 16.127], [8.696, 0.151, 20.246], [10.482, 0.862, 17.456], [9.703, 7.079, 23.988], [7.449, 10.381, 17.732], [4.897, 2.106, 19.738], [8.73, 5.375, 15.89], [5.29, 3.351, 17.029], [1.634, 1.913, 17.662], [10.04, 1.713, 19.993], [3.95, 5.046, 16.839], [9.076, 7.319, 15.965], [7.561, 2.126, 16.288], [4.732, 5.233, 19.939], [2.032, 5.329, 19.906], [7.25, 4.265, 16.546], [0.436, 9.442, 17.565], [7.652, 0.083, 15.548], [3.701, 10.072, 16.302], [6.072, 1.604, 17.774], [6.368, 8.706, 17.982], [2.08, 7.237, 15.074], [4.303, 3.94, 11.914], [3.803, 8.601, 14.592], [5.841, 5.838, 16.566], [2.314, 1.821, 19.766], [7.182, 8.414, 15.616], [1.752, 5.475, 16.203], [5.399, 7.319, 15.057], [0.156, 7.273, 14.688], [7.707, 4.183, 18.417], [1.915, 8.759, 16.326], [1.034, 5.367, 18.038], [2.036, 7.033, 21.678], [6.582, 6.0, 13.934], [9.985, 3.614, 21.77], [2.805, 3.748, 18.067], [10.414, 7.187, 17.736], [4.813, 8.289, 16.854], [7.334, 6.746, 20.97]]}, "structure_after_r2SCAN": {"cell_angstrom": [10.5, 10.5, 31.0], "elements": "O O O O Si O O Si O O O Si O O Si O O Si O O O O O O O O O O Si O Si O Si O O Si O Si O O O O Si O Si O O Si O O Si Si Si O O Si O O O O O Si Si O Si Si O Si Si Si O O O O O O O O O O O Hf Hf O Hf Hf O O O O O O O O O O O O O Hf O Hf O Hf O O O Hf O O O O Hf O O O O O Hf O Hf O Hf Hf Hf Hf Hf Hf Hf Hf O O O Hf Hf O O Hf O O O Hf O Hf O O O O Zr O Zr Zr O O O Zr Zr Zr Zr Zr Zr Zr O O O O O O Zr O O O Zr O O O O O O O", "tags": "101111010100111100110011010010011000100010010101010101110000000101001001112111112221212111222121222222121211122211112212112111112122122222221112111111111111111111111111111111111111", "positions_angstrom": [[1.224, 1.847, 10.208], [8.316, 8.392, 5.662], [3.176, 5.906, 14.288], [0.826, 0.11, 12.185], [1.205, 1.658, 11.838], [8.681, 4.52, 12.555], [6.318, 6.711, 5.483], [4.123, 2.312, 11.786], [1.421, 1.264, 5.737], [6.478, 0.383, 10.642], [6.534, 1.057, 6.162], [5.37, 5.598, 6.175], [4.441, 9.343, 10.546], [4.443, 5.077, 9.69], [8.912, 7.59, 11.014], [10.545, 2.664, 12.351], [9.181, 1.003, 5.803], [1.27, 0.757, 9.034], [7.353, 0.152, 13.286], [8.006, 2.135, 11.725], [0.269, 9.429, 5.938], [5.67, 9.144, 5.97], [7.934, 7.095, 12.186], [3.258, 7.381, 9.383], [2.613, 5.385, 7.778], [6.367, 5.138, 11.567], [7.86, 4.992, 8.339], [8.038, 2.604, 7.52], [4.81, 5.225, 11.236], [3.978, 0.631, 5.938], [2.709, 4.539, 6.394], [9.293, 6.291, 10.139], [3.617, 7.994, 10.845], [3.137, 3.019, 6.691], [5.168, 0.045, 8.235], [8.206, 8.943, 8.562], [1.168, 9.789, 9.744], [0.126, 0.5, 6.321], [1.202, 4.577, 5.802], [2.591, 0.856, 8.107], [2.683, 1.928, 12.43], [9.595, 8.329, 7.984], [6.825, 8.054, 6.245], [4.345, 6.761, 11.706], [2.78, 1.459, 6.606], [4.199, 1.537, 10.327], [8.992, 4.563, 6.0], [7.492, 5.611, 12.626], [10.44, 6.802, 6.009], [5.459, 1.844, 12.574], [10.389, 5.257, 6.482], [0.974, 9.28, 11.27], [3.793, 6.082, 8.619], [10.238, 8.304, 11.578], [9.416, 3.687, 10.163], [6.837, 1.075, 12.093], [3.939, 5.173, 5.506], [8.042, 10.459, 7.997], [7.034, 8.044, 7.874], [0.086, 0.824, 7.933], [4.993, 6.322, 7.576], [9.786, 8.22, 6.368], [7.77, 4.099, 6.99], [8.163, 8.729, 10.138], [9.235, 4.966, 9.209], [5.059, 0.206, 9.872], [6.305, 4.276, 6.331], [5.329, 0.082, 6.612], [9.16, 3.236, 11.705], [7.97, 1.132, 6.885], [10.423, 5.112, 8.117], [2.246, 8.334, 11.62], [7.167, 6.973, 17.335], [6.528, 3.339, 20.631], [5.052, 6.734, 24.712], [-0.667, 3.108, 17.577], [4.023, 6.732, 21.129], [3.938, 3.19, 21.138], [3.964, 10.088, 20.866], [4.322, 7.99, 18.964], [7.814, 1.482, 22.95], [1.094, 8.479, 24.338], [3.681, -0.269, 23.239], [2.537, 6.184, 17.285], [8.928, 3.233, 23.239], [5.277, 4.933, 20.682], [5.093, 4.977, 22.756], [2.164, 1.117, 15.385], [1.626, 10.176, 17.356], [9.231, 6.862, 21.005], [7.494, 6.729, 24.764], [2.242, -0.27, 24.763], [2.566, 4.981, 22.951], [9.083, 5.078, 19.104], [-0.199, 6.732, 24.71], [1.226, 3.254, 20.86], [5.052, 3.23, 24.714], [-0.156, 8.479, 22.753], [2.242, 3.23, 24.766], [1.094, 4.98, 24.338], [7.493, -0.27, 24.762], [6.346, 8.479, 24.34], [1.649, 8.442, 19.119], [1.095, 1.478, 24.338], [9.382, 8.742, 18.947], [-0.157, 4.981, 22.752], [6.712, 1.514, 18.941], [0.19, 8.502, 20.659], [6.464, -0.121, 20.916], [2.565, 1.482, 22.95], [7.816, 8.48, 22.949], [7.814, 4.981, 22.948], [8.137, 6.916, 19.095], [4.175, -0.284, 17.663], [5.221, 0.154, 15.485], [6.813, 8.541, 19.317], [7.493, 3.232, 24.766], [5.092, 1.472, 22.756], [2.693, 6.657, 19.254], [-0.158, 1.471, 22.754], [2.601, 3.301, 19.35], [1.257, -0.231, 20.822], [6.345, 1.478, 24.34], [5.308, 8.439, 20.674], [2.684, -0.257, 19.168], [-0.005, 5.038, 20.676], [0.133, 1.479, 20.687], [8.208, 3.12, 19.104], [3.68, 3.232, 23.242], [5.386, 1.633, 20.611], [2.242, 6.73, 24.764], [5.093, 8.478, 22.756], [9.186, 10.147, 21.127], [8.931, -0.269, 23.237], [6.345, 4.98, 24.34], [2.565, 8.48, 22.949], [-0.198, 3.232, 24.708], [3.68, 6.732, 23.24], [5.052, -0.269, 24.712], [-0.199, -0.269, 24.71], [8.891, 8.927, 15.569], [7.871, -0.188, 19.468], [9.795, 0.468, 16.511], [8.931, 6.731, 23.237], [7.002, 10.109, 17.376], [4.087, 1.801, 19.02], [8.545, 4.967, 15.996], [4.629, 3.103, 16.375], [0.898, 1.582, 16.88], [9.248, 1.33, 19.248], [3.232, 4.75, 16.118], [8.318, 6.952, 15.436], [7.052, 2.018, 15.92], [3.923, 4.896, 19.182], [1.216, 5.01, 19.06], [6.657, 4.123, 16.076], [-0.096, 9.026, 16.928], [7.382, -0.061, 15.303], [3.165, 9.853, 15.599], [5.371, 1.423, 17.17], [5.722, 8.48, 17.354], [1.303, 6.833, 14.457], [4.091, 3.941, 11.873], [3.582, 8.703, 13.958], [5.143, 5.566, 15.939], [1.505, 1.503, 19.021], [6.515, 8.301, 15.206], [1.073, 5.06, 15.425], [4.81, 7.213, 14.536], [-0.607, 6.787, 14.138], [6.804, 4.006, 17.972], [1.332, 8.483, 15.524], [0.036, 4.925, 17.163], [1.264, 6.708, 20.867], [6.898, 5.754, 14.117], [9.208, 3.254, 21.025], [2.025, 3.414, 17.281], [9.865, 6.93, 17.114], [4.128, 8.002, 16.252], [6.584, 6.363, 20.321]]}, "run_times": ["melt and quench of 2 cells with the learned potential PET-MAD, 64 runs (180 atoms): 3,702 to 5,894 s each on 4 vCPUs (AMD EPYC, Intel Xeon).", "r²SCAN relaxation, 128 runs (180 atoms): 91 to 1,520 s each on 16 vCPUs (AMD EPYC, Intel Xeon).", "HSE06 single point, 4 runs (180 atoms): 464 to 622 s each on 16 vCPUs (AMD EPYC)."]}